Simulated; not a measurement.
{"formula": "PdCu2Au", "space_group": "Fm-3m", "property": "plasma frequency and Fermi velocity", "method": {"name": "r²SCAN", "program": "The DFT code and BoltzTraP2 26.3.1", "known_error": "In our tests on 28 metals, its plasma frequencies missed the measured ones by 13% in the median and were mostly too high, most of all in the magnets Fe and FeSn, at 1.7 and 2.6 times the measured."}, "notes": ["BoltzTraP2 interpolated the bands from 328 irreducible k-points. The sums over the Fermi surface are at 300 K, without spin–orbit coupling. The plasma frequency is Drude's, unscreened. All electrons are taken to have one mean free path λ, which isn't calculated. Correlations that make electrons heavier are left out."], "caution": "The crystal's structure or ground state is in some doubt; see the notes after the results.", "values": {"plasma_frequency_eV": 6.64, "rms_fermi_velocity_1e5_m_per_s": 8.9, "resistivity_times_mean_free_path_1e-16_ohm_m2": 10.3}, "structure": {"cell": {"a": 6.044}, "sites": [["Pd", "4a", 0, 0, 0], ["Cu", "8c", 0.25, 0.25, 0.25], ["Au", "4b", 0.5, 0.5, 0.5]], "relaxed_in": "r²SCAN", "starting_structure": "a calculated one from the Materials Project"}, "ground_state": {"method": "r²SCAN", "program": "dft", "energy_above_hull_meV_per_atom": 14, "magnetic_order": "none"}, "notes_on_the_results": {"notes": ["On their own k-mesh, these sums have 0.29 states per eV and atom at the Fermi level.", "The remaining notes are on the crystal's structure and ground state.", "The crystal lies 14 meV per atom above another structure of this formula, one from OQMD in space group I4/mmm."]}, "run_times": {"this_property": ["r²SCAN single point with band energies, 5 runs (4 atoms, 9×9×9 k-mesh): from 7 s (bands at 56 k-points) to 22 s (bands at 320 k-points) on 4 vCPUs (Intel Xeon), summing to 67 s.", "BoltzTraP2, band interpolation and Boltzmann transport, 3 runs (4 atoms, 3 bands): from 7 s (56 irreducible k-points) to 12 s (328 irreducible k-points) on 4 vCPUs (AMD EPYC), summing to 26 s.", "Together these used 6.2 vCPU-minutes."]}}